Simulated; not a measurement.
{"material": "amorphous Hf₄₇Zr₄₀Al₁₃ oxynitride with 28% N", "family": "amorphous high-κ oxides", "design": {"base": "Hf", "second": "Zr", "second_percent": 40, "third": "Al", "third_percent": 13, "fourth": null, "fourth_percent": 0, "nitrogen": 28}, "nominal_atomic_percent": {"Al": 4.82, "Hf": 17.42, "N": 17.62, "O": 45.31, "Zr": 14.83}, "method": "One cell of this glass, which learned potentials quenched from the melt and DFT then relaxed. One cell's values scatter about the glass's. Springs kept the hot anions from pairing. So fast a quench leaves more disorder than a real glass has, and the composition may really crystallise or unmix. VASP then calculated the cells in r²SCAN+rVV10 at one k-point, without spin. A cell counts as relaxed if no force is over 0.15 eV/Å. A learned potential proposes how the ions follow a strain or a field, and directions in which it slides are pinned. That can leave one cell's modulus a fifth too high. The moduli are Voigt's averages, an upper bound. Neighbours are counted within 1.32 times the cation's usual distance to its three nearest anions, and their means are over the cations. The mean bond length averages each kind of bond's median. The formation energy is from the elements' crystals and molecules, whose runs had their own cutoff and k-meshes, with no correction. The electrons' responses are plain r²SCAN's. The spectrum is of independent electrons on a finer mesh, with the empty bands raised by HSE06's shift. Tauc's line is fitted where α is 30,000 to 200,000 per cm, and no gap is given where it ends well below the cells' lowest transitions. The index is at 633 nm, from ε∞ in a finite field, with that spectrum's dispersion.", "check_against_measurements": {"summary": "Against measurements on dense films and bulk glasses of oxides and oxynitrides, this method's mean error, and its root-mean-square error in a change, were: density 1% low and 5% (45 cases); Young's modulus 18% low and 21% (29 cases); index 1% high and 3% (34 cases); dielectric constant κ 3% low and 37% (76 cases); Tauc gap 13% low and 23% (31 cases, and 1 with no value). Over amorphous materials of all sorts, they were 1% high and 2% for 50 bond lengths, and 1% high and 13% for 53 coordination numbers. No formation energy or thermal conductivity was compared.", "properties": {"density": {"bar": "met", "least_change_taken_as_resolved": "12%"}, "Young's modulus": {"bar": "missed, with an error in a change of 21% (23% among films), against a bar of 11% and 64% for predicting no change", "least_change_taken_as_resolved": "26%"}, "refractive index": {"bar": "missed, with an error in a change of 4.1% among films, against a bar of 3.5% and 19% for predicting no change", "least_change_taken_as_resolved": "7%"}, "dielectric constant κ": {"bar": "missed, with an error in a change of 37% (45% among films), against a bar of 15% and 90% for predicting no change", "least_change_taken_as_resolved": "57%"}, "Tauc gap": {"bar": "missed, with an error in a change of 23%, against a bar of 9% and 39% for predicting no change", "least_change_taken_as_resolved": "26%"}, "mean bond length": {"bar": "missed, with an error in a change of 2.7% among films, against a bar of 2% and 22% for predicting no change", "least_change_taken_as_resolved": "4%"}, "mean coordination number": {"bar": "missed, with an error in a change of 13% (15% among films), against a bar of 10% and 69% for predicting no change", "least_change_taken_as_resolved": "17%"}}}, "known_limit": "In the comparison with measurements, five of nine films with much La or Zr had a calculated κ of 1.6 to 1.8 times the measured one, though two of LaLuO₃ had a third too little. So a rise in κ that comes from adding either may not be real.", "atoms_in_the_cell": {"Al": 5, "Hf": 18, "N": 19, "O": 47, "Zr": 16}, "density_g_per_cm3": 7.219, "youngs_modulus_gpa": 146.947, "mean_coordination": 5.923, "mean_bond_length_angstrom": 2.098, "formation_energy_ev_per_atom": -3.015, "bulk_modulus_gpa": 127.461, "shear_modulus_gpa": 56.179, "failures": [], "structure_from_the_learned_potential": {"cubic_cell_side_angstrom": 11.041, "positions_angstrom": {"Al": [[8.38, 0.093, 1.673], [8.23, 5.215, 5.98], [6.591, 7.176, 6.283], [2.061, 1.752, 1.085], [9.606, 10.62, 6.047]], "Hf": [[10.302, 6.152, 10.955], [0.753, 2.776, 9.784], [10.231, 4.351, 3.908], [4.473, 7.054, 3.453], [4.79, 6.71, 0.571], [4.736, 10.157, 1.166], [2.6, 4.358, 2.649], [9.294, 7.831, 4.56], [4.621, 8.608, 9.052], [8.049, 2.05, 4.554], [9.531, 3.068, 1.071], [1.857, 6.265, 5.223], [1.422, 9.458, 4.629], [1.652, 8.123, 10.391], [2.18, 10.918, 9.098], [6.786, 1.089, 10.023], [0.184, 1.188, 3.64], [7.818, 8.731, 10.805]], "N": [[9.06, 3.614, 5.56], [1.518, 10.601, 3.005], [0.757, 6.529, 9.292], [5.687, 7.978, 4.892], [5.931, 8.087, 10.512], [4.481, 8.351, 1.903], [3.654, 2.321, 5.471], [8.021, 8.232, 2.947], [8.551, 1.008, 6.42], [5.127, 2.222, 8.772], [5.903, 5.824, 2.385], [1.073, 5.09, 3.853], [0.988, 9.199, 8.682], [8.828, 5.836, 4.18], [3.414, 7.133, 10.062], [8.296, 9.477, 5.399], [2.878, 7.969, 4.651], [8.092, 10.405, 9.447], [9.627, 2.525, 3.1]], "O": [[0.127, 3.077, 7.849], [2.112, 4.958, 6.716], [3.707, 5.302, 4.469], [8.467, 6.814, 0.429], [0.957, 10.049, 0.026], [6.331, 5.351, 6.118], [5.822, 10.873, 8.634], [5.725, 10.664, 6.011], [10.347, 4.106, 10.408], [1.81, 2.191, 2.884], [4.272, 3.15, 2.977], [11.004, 8.415, 3.576], [0.286, 7.466, 5.98], [6.786, 10.411, 0.85], [5.035, 4.666, 0.109], [9.523, 8.007, 9.626], [0.171, 0.865, 9.153], [0.091, 10.893, 5.309], [0.281, 2.001, 0.675], [9.706, 9.695, 7.566], [8.21, 4.591, 7.748], [7.593, 0.46, 3.292], [3.631, 10.117, 7.785], [5.021, 10.731, 3.197], [9.955, 10.995, 2.623], [0.524, 2.546, 5.152], [3.642, 7.453, 7.383], [6.154, 8.368, 7.542], [7.788, 4.123, 1.229], [0.383, 7.564, 0.847], [6.161, 2.658, 6.326], [3.202, 6.041, 1.878], [3.542, 9.868, 10.366], [2.468, 1.545, 10.321], [6.652, 3.225, 3.726], [4.661, 4.867, 8.585], [10.09, 5.058, 1.784], [5.55, 2.087, 0.369], [2.531, 3.495, 0.794], [7.768, 2.445, 8.934], [3.051, 10.614, 5.265], [2.498, 1.349, 7.684], [3.408, 0.662, 1.539], [8.393, 6.982, 6.45], [2.307, 3.921, 9.158], [9.378, 9.846, 0.623], [8.387, 1.464, 0.51]], "Zr": [[0.068, 9.53, 1.823], [4.208, 9.003, 6.003], [4.014, 3.208, 10.146], [10.749, 7.782, 7.948], [3.443, 0.858, 3.639], [5.038, 3.755, 4.874], [7.915, 6.176, 2.318], [5.943, 3.669, 1.689], [10.183, 10.257, 9.638], [6.3, 3.819, 7.978], [1.845, 2.899, 6.52], [6.829, 9.629, 3.947], [4.577, 1.043, 7.111], [2.843, 5.852, 8.51], [9.232, 2.746, 7.423], [7.375, 10.163, 7.447]]}}, "structure_relaxed_by_dft": {"cubic_cell_side_angstrom": 11.025, "positions_angstrom": {"Al": [[8.361, 0.098, 1.683], [8.218, 5.21, 5.985], [6.56, 7.15, 6.247], [2.048, 1.753, 1.078], [9.615, 10.61, 6.073]], "Hf": [[10.278, 6.153, 10.954], [0.758, 2.8, 9.78], [10.232, 4.319, 3.928], [4.427, 7.061, 3.42], [4.798, 6.682, 0.541], [4.721, 10.144, 1.15], [2.587, 4.349, 2.638], [9.302, 7.808, 4.59], [4.633, 8.616, 9.023], [7.985, 2.052, 4.597], [9.506, 3.061, 1.073], [1.845, 6.273, 5.213], [1.42, 9.477, 4.649], [1.69, 8.113, 10.426], [2.182, 10.906, 9.075], [6.783, 1.076, 9.995], [0.173, 1.211, 3.635], [7.81, 8.71, 10.806]], "N": [[9.024, 3.6, 5.572], [1.522, 10.61, 3.021], [0.788, 6.52, 9.316], [5.675, 7.969, 4.853], [5.925, 8.086, 10.488], [4.406, 8.332, 1.843], [3.652, 2.338, 5.455], [8.041, 8.222, 2.947], [8.541, 1.005, 6.437], [5.141, 2.185, 8.727], [5.884, 5.799, 2.38], [1.075, 5.1, 3.84], [0.995, 9.187, 8.707], [8.815, 5.813, 4.201], [3.446, 7.135, 10.018], [8.313, 9.472, 5.395], [2.88, 7.975, 4.639], [8.078, 10.369, 9.442], [9.581, 2.523, 3.107]], "O": [[0.151, 3.1, 7.84], [2.105, 4.971, 6.706], [3.678, 5.303, 4.422], [8.434, 6.791, 0.443], [0.95, 10.04, 0.047], [6.307, 5.331, 6.087], [5.812, 10.811, 8.63], [5.731, 10.648, 5.982], [10.321, 4.106, 10.395], [1.798, 2.212, 2.868], [4.261, 3.126, 2.961], [11.001, 8.42, 3.598], [0.261, 7.444, 5.977], [6.787, 10.365, 0.898], [5.012, 4.633, 0.102], [9.504, 7.965, 9.632], [0.148, 0.888, 9.141], [0.099, 10.914, 5.316], [0.267, 1.992, 0.685], [9.713, 9.67, 7.578], [8.208, 4.594, 7.744], [7.579, 0.474, 3.304], [3.621, 10.098, 7.762], [5.009, 10.696, 3.18], [9.935, 10.992, 2.624], [0.488, 2.589, 5.132], [3.644, 7.435, 7.356], [6.118, 8.354, 7.49], [7.766, 4.119, 1.205], [0.377, 7.546, 0.869], [6.19, 2.639, 6.258], [3.194, 6.026, 1.836], [3.523, 9.854, 10.342], [2.45, 1.54, 10.301], [6.645, 3.245, 3.691], [4.679, 4.827, 8.56], [10.072, 5.041, 1.801], [5.535, 2.045, 0.354], [2.502, 3.495, 0.765], [7.772, 2.441, 8.932], [3.062, 10.617, 5.267], [2.489, 1.349, 7.655], [3.39, 0.662, 1.525], [8.352, 6.979, 6.439], [2.322, 3.902, 9.116], [9.363, 9.841, 0.634], [8.36, 1.46, 0.514]], "Zr": [[0.055, 9.518, 1.844], [4.202, 8.979, 5.985], [4.014, 3.171, 10.113], [10.743, 7.753, 7.98], [3.441, 0.861, 3.615], [5.046, 3.781, 4.839], [7.911, 6.146, 2.34], [5.928, 3.64, 1.669], [10.181, 10.26, 9.648], [6.312, 3.792, 7.942], [1.845, 2.92, 6.505], [6.838, 9.613, 3.946], [4.559, 1.022, 7.065], [2.868, 5.836, 8.498], [9.242, 2.743, 7.439], [7.37, 10.124, 7.431]]}}, "run_times": ["melt and quench on the learned potential PET-MAD-S 1.6 (with VASP's single points, to correct its pressure), 6 runs (97 to 105 atoms): 6,591 to 9,249 s each on 4 vCPUs (AMD EPYC).", "r²SCAN+rVV10 relaxation in VASP, 6 runs (97 to 105 atoms): 245 to 802 s each on 16 vCPUs (AMD EPYC, Intel Xeon).", "r²SCAN response to a field in VASP, 4 runs (97 to 100 atoms): 1,954 to 2,333 s each on 16 vCPUs (AMD EPYC).", "r²SCAN+rVV10 force constants in VASP, 4 runs (97 to 100 atoms): 420 to 1,228 s each on 16 vCPUs (AMD EPYC, Intel Xeon).", "r²SCAN+rVV10 elastic constants in VASP, 5 runs (97 to 105 atoms): 686 to 2,746 s each on 16 vCPUs (AMD EPYC, Intel Xeon).", "HSE06 levels in VASP, 4 runs (97 to 100 atoms): 179 to 328 s each on 16 vCPUs (AMD EPYC, Intel Xeon).", "r²SCAN optical spectrum in VASP, 4 runs (97 to 100 atoms): 435 to 970 s each on 16 vCPUs (AMD EPYC, Intel Xeon).", "r²SCAN+rVV10 elastic constants in VASP, with no result: 997 s on 16 vCPUs (Intel Xeon)."]}